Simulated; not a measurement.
{"formula": "Zr2Ti", "space_group": "Cmcm", "property": "plasma frequency and Fermi velocity", "method": {"name": "r²SCAN", "program": "The DFT code and BoltzTraP2 26.3.1", "known_error": "In our tests on 28 metals, its plasma frequencies missed the measured ones by 13% in the median and were mostly too high, most of all in the magnets Fe and FeSn, at 1.7 and 2.6 times the measured."}, "notes": ["BoltzTraP2 interpolated the bands from 1853 irreducible k-points. The sums over the Fermi surface are at 300 K, without spin–orbit coupling. The plasma frequency is Drude's, unscreened. All electrons are taken to have one mean free path λ, which isn't calculated. Correlations that make electrons heavier are left out."], "structure": {"cell": {"a": 9.608, "b": 5.408, "c": 4.938}, "sites": [["Zr", "8g", 0.1585, 0.1816, 0.25], ["Ti", "4c", 0, 0.6576, 0.25]], "relaxed_in": "r²SCAN", "starting_structure": "a calculated one from the Open Quantum Materials Database"}, "values": {"plasma_frequency_eV": 2.45, "rms_fermi_velocity_1e5_m_per_s": 2.78, "resistivity_times_mean_free_path_1e-16_ohm_m2": 24.8, "lowest_plasma_frequency_eV": 2.14, "highest_plasma_frequency_eV": 2.63, "resistivity_times_mean_free_path_along_best_axis_1e-16_ohm_m2": 20.0, "resistivity_times_mean_free_path_along_worst_axis_1e-16_ohm_m2": 34.7}, "ground_state": {"method": "r²SCAN", "program": "dft", "energy_above_hull_meV_per_atom": 43, "magnetic_order": "none"}, "notes_on_the_results": {"notes": ["The plasma frequency is 2.63 eV along c, 2.55 along a and 2.14 along b, with a root mean square of 2.45. On their own k-mesh, these sums have 0.63 states per eV and atom at the Fermi level.", "The resistivity times λ is 20.0 × 10⁻¹⁶ Ω m² along c, 23.6 along a and 34.7 along b, with a harmonic mean of 24.8."]}, "run_times": {"this_property": ["r²SCAN single point with band energies (6 atoms, 320 k-points, bands at 115 k-points): 16 s on 4 vCPUs (AMD EPYC).", "r²SCAN single point with band energies, 6 runs (6 atoms, 320 k-points): from 8 s (bands at 276 k-points) to 26 s (bands at 1,853 k-points) on 16 vCPUs (AMD EPYC), summing to 74 s.", "BoltzTraP2, band interpolation and Boltzmann transport, 4 runs (6 atoms, 8 bands): from 4 s (115 irreducible k-points) to 19 s (1,853 irreducible k-points) on 4 vCPUs (AMD EPYC), summing to 35 s.", "Together these used 23 vCPU-minutes."]}}